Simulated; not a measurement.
{"formula": "CuZnF4", "space_group": "C2/c", "property": "magnetic ground state among collinear orders", "method": {"name": "r²SCAN+U (U = 3 eV on Cu)", "program": "dft", "known_error": "It can choose the wrong order, or give one to a crystal that really has none, and on three antiferromagnets of divalent Cu in our tests, r²SCAN with a U made the strongest coupling 1.3 to 1.9 times the measured one. Its competing phases and elements may have used one too. Put on one zero, their energies agreed within 0.13 meV per atom in nine of ten, but about one magnetic run in fifty ended in another state."}, "notes": ["The moments are spins alone, and a site's is that within a sphere whose radius is about 0.4 of its atom's shortest bond.", "A label such as F1 counts that element's sites, in the structure's order.", "In our tests on five chlorides and bromides, the gap in r²SCAN with a U was up to 1.5 eV too narrow. We have tested no fluoride, whose gap may be several eV too narrow."], "caution": "Some of these results are doubtful; see the notes after them.", "values": {"magnetic_order": "antiferromagnetic", "kind_of_order_is_decided_in_this_method": true, "net_moment_μB_per_formula_unit": 0.0, "site_moments_μB": {"Cu": [0.8, -0.8], "F1": [0.04, -0.04], "F2": [0.05, -0.05]}, "list_of_orders": [{"order": "the ground state's order (spins opposed in none of the Cu–Cu pairs at 3.69 Å, all at 5.04 Å and all at 6.11 Å)", "energy_meV_per_magnetic_atom": -1.1}, {"order": "spins opposed in half of the Cu–Cu pairs at 3.69 Å, half at 5.04 Å and none at 6.11 Å", "energy_meV_per_magnetic_atom": -1.0}, {"order": "spins opposed in all of the Cu–Cu pairs at 3.69 Å, none at 5.04 Å and all at 6.11 Å", "energy_meV_per_magnetic_atom": -0.7}, {"order": "spins opposed in half of the Cu–Cu pairs at 3.69 Å, none at 5.04 Å and half at 6.11 Å", "energy_meV_per_magnetic_atom": -0.6}, {"order": "parallel spins", "energy_meV_per_magnetic_atom": 0}]}, "structure": {"cell": {"a": 10.909, "b": 5.51, "c": 4.904, "beta": 112.86}, "sites": [["Cu", "4c", 0.25, 0.25, 0], ["Zn", "4e", 0, 0.1983, 0.25], ["F", "8f", 0.1077, 0.1052, 0.6779], ["F", "8f", 0.1357, 0.3842, 0.1736]], "relaxed_in": "r²SCAN+U (U = 3 eV on Cu)", "starting_structure": "a calculated one from the Alexandria database"}, "ground_state": {"method": "r²SCAN+U", "program": "dft", "energy_above_hull_meV_per_atom": 34}, "notes_on_the_results": {"notes": ["By their coarse meshes of k-points, the list's energies can be several meV off.", "Spins are parallel out to 4.90 Å, and opposed in all of the Cu–Cu pairs at 5.04 Å and in none at 5.51 Å. The spins form alternating (100) layers, 5.0 Å apart.", "This is the lowest state found from nine collinear starts. The list's distances and energies, per Cu, are from rougher runs with fewer k-points, on the structure relaxed from parallel spins. With the full k-points, and relaxed only where that promised a gain, this state lies 1.1 meV per Cu below parallel spins. Relaxing this order promised next to no gain, so its structure is the one to which the parallel start relaxed. The list leaves out further states, from −0.4 up.", "The electrons with a U may settle in several states, and this is the lowest that a search found in this cell."]}}